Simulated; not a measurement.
{"material": "amorphous Ta₀.₈Mg₀.₂O₂.₂ on GaN", "family": "amorphous insulators on GaN and silicon carbide", "design": {"channel": "GaN", "host": "Ta", "guest": "Mg", "share": 0.2, "nitrogen": 0}, "what": "one cell of amorphous Ta₀.₈Mg₀.₂O₂.₂", "formula": "Mg6Ta24O66", "method": "Quenched from the melt with the learned potential PET-MAD, which also gave the vibrations, and relaxed with its cell in r²SCAN (our DFT code). The gap with vibrations is from one snapshot, so its difference from the gap at rest is noisy. A gap is at Γ. It passes over one filled level for every 20 anions, and up to as many empty ones that are spread over fewer than ten atoms. The optical permittivity is from r²SCAN in VASP.", "check_against_measurements": {"summary": "Barriers for holes were compared with 18 photoemission values from three groups, mostly of simple oxides on GaN. A change of insulator within one group's values was 0.63 eV off, against 1.03 eV for predicting no change, but among the metal oxides alone it was hardly better than predicting no change. Barriers for electrons failed the same check (1.6 eV off, no better than no change), and oxynitrides, the interface's own dipole and the other properties are unchecked.", "properties": {"barrier for holes": {"bar": "missed, with an error in a change of 0.63 eV, where 0.5 was allowed and predicting no change gives 1.03", "least_change_taken_as_resolved": "0.65 eV"}}, "failed": {"barrier for electrons": "an error in a change of 1.63 eV, against a bar of 0.50 and 1.60 for predicting no change"}}, "known_limit": "Against 12 measured cases on GaN and SiC, ten of this method's conduction edges were within about 0.8 eV, as often high as low. MgO's was about 3 eV too low, and that of an oxide of Al and Ti 1.5 eV too high. So a change in the barrier for electrons between insulators was no better than predicting none.", "caveats": ["By our own rule, a cell is partly crystallised if its cations' strongest Bragg peak is over half a perfect crystal's. Glassy ones have 0.15 to 0.4 of it, and some lie between.", "The hybrid's gaps of these glasses can miss those of real films by about 2 eV either way. Silica's is 9.9 eV against a measured 8.9 (Afanas'ev and Stesmans, 2000), and MgO's barriers on GaN are 2.3 eV for holes and 0.1 for electrons, against a measured 1.2 and 2.8 (Supardan and colleagues, 2019)."], "quench_ps": 13.8, "partly_crystallised": false, "density_g_cm3": 6.499, "optical_permittivity_zz": 3.771, "gap_ev": {"r2scan": 3.982, "hse06": 5.061, "dielectric_dependent_pbe0": 5.972, "dielectric_dependent_pbe0_with_vibrations": 5.866}, "cations": {"Mg": {"anions_around": 5.0, "median_bond_angstrom": 2.034}, "Ta": {"anions_around": 5.375, "median_bond_angstrom": 1.946}}, "largest_force_left_ev_angstrom": 0.026, "structure_from_learned_potential": {"lattice_angstrom": [[11.235, 0.0, 0.0], [0.0, 11.235, 0.0], [0.0, 0.0, 11.235]], "sites_fractional": [["Ta", 0.0611, 0.7001, 0.5002], ["O", 0.6321, 0.3248, 0.8903], ["Ta", 0.3281, 0.1351, 0.0575], ["O", 0.0635, 0.0112, 0.6306], ["O", 0.2787, 0.9676, 0.867], ["O", 0.797, 0.9068, 0.6981], ["Ta", 0.7237, 0.2935, 0.0507], ["Mg", 0.4187, 0.8646, 0.563], ["Ta", 0.8707, 0.5667, 0.3677], ["Ta", 0.5306, 0.6093, 0.6889], ["Ta", 0.6352, 0.007, 0.4255], ["Ta", 0.9804, 0.9924, 0.1321], ["Ta", 0.065, 0.0231, 0.449], ["O", 0.5547, 0.3719, 0.369], ["O", 0.734, 0.6974, 0.9124], ["O", 0.2157, 0.7481, 0.9317], ["O", 0.5519, 0.6106, 0.1155], ["O", 0.7526, 0.693, 0.4247], ["Mg", 0.8391, 0.8112, 0.9996], ["O", 0.7412, 0.3565, 0.6686], ["O", 0.6355, 0.1393, 0.7641], ["O", 0.3863, 0.8139, 0.4005], ["O", 0.1948, 0.6453, 0.3906], ["O", 0.8602, 0.9758, 0.9271], ["O", 0.2351, 0.9985, 0.0928], ["O", 0.3848, 0.3726, 0.8111], ["Ta", 0.194, 0.0447, 0.742], ["O", 0.3194, 0.9936, 0.6243], ["O", 0.9573, 0.7128, 0.3476], ["Ta", 0.7599, 0.803, 0.566], ["O", 0.7922, 0.9313, 0.441], ["O", 0.974, 0.5421, 0.4941], ["O", 0.6737, 0.6836, 0.6553], ["O", 0.0786, 0.3273, 0.7963], ["O", 0.8558, 0.2649, 0.9234], ["Ta", 0.5873, 0.7002, 0.9776], ["O", 0.5206, 0.4777, 0.5874], ["O", 0.5836, 0.3566, 0.1304], ["O", 0.8056, 0.374, 0.4199], ["O", 0.6159, 0.9057, 0.2886], ["Ta", 0.5689, 0.4849, 0.239], ["O", 0.1237, 0.6788, 0.656], ["O", 0.9797, 0.6285, 0.9288], ["O", 0.0151, 0.8575, 0.0549], ["Mg", 0.8072, 0.8113, 0.2863], ["O", 0.6452, 0.1256, 0.2783], ["O", 0.8799, 0.1335, 0.7073], ["Mg", 0.6419, 0.3557, 0.5279], ["O", 0.92, 0.7607, 0.5787], ["O", 0.3084, 0.7662, 0.1556], ["Ta", 0.8017, 0.2237, 0.3585], ["O", 0.5216, 0.5956, 0.8559], ["O", 0.6565, 0.8536, 0.0533], ["O", 0.0663, 0.0923, 0.8451], ["O", 0.9511, 0.5033, 0.2318], ["O", 0.1106, 0.8605, 0.4658], ["O", 0.7153, 0.5293, 0.279], ["Ta", 0.1002, 0.6882, 0.8281], ["O", 0.4319, 0.1537, 0.9195], ["O", 0.6961, 0.1657, 0.4844], ["O", 0.8218, 0.9615, 0.1802], ["O", 0.0052, 0.1465, 0.0713], ["Ta", 0.5036, 0.249, 0.8095], ["O", 0.6748, 0.1309, 0.0415], ["Ta", 0.6262, 0.9951, 0.1355], ["Ta", 0.7699, 0.2367, 0.7711], ["O", 0.0227, 0.4099, 0.0284], ["O", 0.0543, 0.9867, 0.2816], ["Mg", 0.4832, 0.2185, 0.3165], ["O", 0.5937, 0.8943, 0.5469], ["O", 0.2484, 0.1977, 0.6947], ["Ta", 0.9109, 0.5507, 0.0728], ["O", 0.9371, 0.1433, 0.4112], ["Ta", 0.9253, 0.9798, 0.7796], ["Ta", 0.2286, 0.3963, 0.7471], ["O", 0.2553, 0.4401, 0.5954], ["O", 0.4687, 0.0727, 0.442], ["Ta", 0.3263, 0.7005, 0.309], ["O", 0.8141, 0.2659, 0.1915], ["O", 0.3735, 0.2166, 0.1856], ["O", 0.4174, 0.7123, 0.6437], ["O", 0.033, 0.844, 0.7981], ["O", 0.1925, 0.5392, 0.8228], ["O", 0.4233, 0.5595, 0.3222], ["Ta", 0.0445, 0.2666, 0.9533], ["O", 0.2115, 0.2375, 0.9893], ["O", 0.4558, 0.8102, 0.9473], ["O", 0.8441, 0.6915, 0.1347], ["Ta", 0.3103, 0.8619, 0.0067], ["Ta", 0.3537, 0.1563, 0.5405], ["Mg", 0.3868, 0.4439, 0.4742], ["O", 0.4732, 0.2308, 0.6383], ["O", 0.4638, 0.0024, 0.0968], ["O", 0.3523, 0.2792, 0.4326], ["O", 0.7792, 0.462, 0.0361], ["O", 0.1997, 0.1087, 0.4533]]}, "structure_after_r2scan": {"lattice_angstrom": [[11.527, 0.102, 0.093], [0.102, 10.999, 0.225], [0.093, 0.225, 11.18]], "sites_fractional": [["Ta", 0.0532, 0.6899, 0.4881], ["O", 0.6346, 0.3215, 0.8838], ["Ta", 0.333, 0.1592, 0.0687], ["O", 0.0478, 0.0239, 0.6135], ["O", 0.2593, 0.9804, 0.8784], ["O", 0.8123, 0.8799, 0.7203], ["Ta", 0.7327, 0.3047, 0.0472], ["Mg", 0.4302, 0.8624, 0.5508], ["Ta", 0.8635, 0.5648, 0.3577], ["Ta", 0.5272, 0.5946, 0.6974], ["Ta", 0.6479, 0.016, 0.4509], ["Ta", 0.9762, 0.9779, 0.115], ["Ta", 0.0662, 0.0258, 0.4412], ["O", 0.5562, 0.3609, 0.3639], ["O", 0.6809, 0.7327, 0.9118], ["O", 0.2227, 0.7377, 0.9129], ["O", 0.5214, 0.6185, 0.1223], ["O", 0.7525, 0.6896, 0.4386], ["Mg", 0.7777, 0.832, 0.0061], ["O", 0.7506, 0.3613, 0.6627], ["O", 0.6403, 0.1343, 0.7632], ["O", 0.3785, 0.8135, 0.3955], ["O", 0.1898, 0.638, 0.3877], ["O", 0.8918, 0.9522, 0.9385], ["O", 0.2715, 0.0104, 0.1184], ["O", 0.3863, 0.3554, 0.8106], ["Ta", 0.1829, 0.022, 0.7388], ["O", 0.311, 0.9732, 0.626], ["O", 0.9444, 0.7182, 0.338], ["Ta", 0.7623, 0.7848, 0.5838], ["O", 0.8009, 0.9307, 0.4691], ["O", 0.9766, 0.5307, 0.4731], ["O", 0.6719, 0.6622, 0.6713], ["O", 0.0784, 0.3314, 0.7851], ["O", 0.8595, 0.2677, 0.9155], ["Ta", 0.5394, 0.7171, 0.9807], ["O", 0.5237, 0.4586, 0.5988], ["O", 0.5937, 0.3664, 0.1235], ["O", 0.7984, 0.3905, 0.4155], ["O", 0.6329, 0.9119, 0.3152], ["Ta", 0.5666, 0.4881, 0.2382], ["O", 0.1331, 0.6686, 0.6354], ["O", 0.9914, 0.6212, 0.8919], ["O", 0.0924, 0.8746, 0.0574], ["Mg", 0.8068, 0.8341, 0.3171], ["O", 0.6976, 0.1183, 0.2949], ["O", 0.8692, 0.1214, 0.7118], ["Mg", 0.6513, 0.3592, 0.5225], ["O", 0.9185, 0.7333, 0.5867], ["O", 0.2887, 0.7523, 0.1592], ["Ta", 0.8113, 0.2331, 0.3582], ["O", 0.491, 0.6041, 0.8637], ["O", 0.6143, 0.8719, 0.0742], ["O", 0.0588, 0.0969, 0.8333], ["O", 0.9368, 0.5111, 0.216], ["O", 0.095, 0.8563, 0.4554], ["O", 0.7048, 0.5505, 0.2691], ["Ta", 0.1198, 0.6758, 0.8064], ["O", 0.4464, 0.1417, 0.9395], ["O", 0.7054, 0.1774, 0.4957], ["O", 0.8181, 0.9348, 0.1628], ["O", 0.0009, 0.1373, 0.0671], ["Ta", 0.5081, 0.2343, 0.8149], ["O", 0.6958, 0.1354, 0.0501], ["Ta", 0.6326, 0.0107, 0.1605], ["Ta", 0.7685, 0.2388, 0.7709], ["O", 0.0266, 0.4041, 0.0178], ["O", 0.0201, 0.988, 0.2739], ["Mg", 0.4601, 0.2161, 0.3033], ["O", 0.6056, 0.888, 0.5674], ["O", 0.2367, 0.1858, 0.6816], ["Ta", 0.9195, 0.5526, 0.047], ["O", 0.9484, 0.1626, 0.4086], ["Ta", 0.9334, 0.9709, 0.7762], ["Ta", 0.2346, 0.3785, 0.7411], ["O", 0.2641, 0.4341, 0.5922], ["O", 0.4799, 0.0633, 0.4532], ["Ta", 0.3233, 0.6929, 0.3132], ["O", 0.8191, 0.2853, 0.1895], ["O", 0.3476, 0.2714, 0.1794], ["O", 0.4284, 0.7016, 0.6298], ["O", 0.076, 0.8642, 0.773], ["O", 0.2087, 0.5277, 0.815], ["O", 0.4261, 0.5537, 0.3349], ["Ta", 0.0453, 0.2602, 0.9404], ["O", 0.2089, 0.2321, 0.9758], ["O", 0.4209, 0.8372, 0.9693], ["O", 0.8727, 0.7061, 0.0822], ["Ta", 0.2612, 0.8629, 0.0207], ["Ta", 0.3493, 0.1417, 0.5456], ["Mg", 0.3982, 0.4337, 0.478], ["O", 0.4604, 0.199, 0.6531], ["O", 0.4879, 0.0865, 0.1756], ["O", 0.3544, 0.2705, 0.4364], ["O", 0.7848, 0.4747, 0.0127], ["O", 0.209, 0.0912, 0.438]]}, "run_times": ["r²SCAN and HSE06 on the channel's crystal in our DFT code (4 atoms): 11 s on 16 vCPUs (Intel Xeon).", "melt, quench and vibrations of the glass with PET-MAD, 6 runs (96 atoms): 1,979 to 2,067 s each on 4 vCPUs (AMD EPYC).", "r²SCAN relaxation of the glass in our DFT code, 6 runs (96 atoms): 147 to 316 s each on 16 vCPUs (AMD EPYC).", "levels of the glass in our DFT code, once with HSE06 and twice with dielectric-dependent PBE0, 6 runs (96 atoms): 260 to 437 s each on 16 vCPUs (AMD EPYC, Intel Xeon).", "melt and quench of the insulator on the channel with PET-MAD, 10 runs (289 atoms): 551 to 1,463 s each on 16 vCPUs (AMD EPYC, Intel Xeon).", "r²SCAN relaxation of the stack in our DFT code, 10 runs (379 atoms): 407 to 1,831 s each on 16 vCPUs (Intel Xeon)."]}